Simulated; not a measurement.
{"title": "SF₆ breaking its S–F bond, on bare wurtzite ZnO(10-10)", "sort": "an etchant's dissociation", "process": "chemical etching, by neutral molecules or atoms in a vacuum, with no ions, light or solvent", "equation": "the surface + SF₆(g) → F (on 2 Zn) + SF₅ (on 1 O and 1 Zn), with the surface's Zn113–O122 formed, and Zn113–O121 parted", "notation": "A star marks an atom that is bound to the rest of the solid, a dot a dangling bond, and (g) one molecule or atom in the gas.", "surface": "bare wurtzite ZnO(10-10).", "molecules": ["SF₆, sulfur hexafluoride"], "series": [{"series": "A molecule breaks one of its bonds on a bare surface (the surface: bare wurtzite ZnO(10-10))", "what_changes": "the etchant", "here": "SF₆"}, {"series": "A molecule breaks one of its bonds on a bare surface (the etchant: SF₆)", "what_changes": "the surface and its site", "here": "bare wurtzite ZnO(10-10)"}], "method": {"slab": "The slab was cut from the bulk crystal, with 4 bilayers, of which the lowest 2 are held. Its back is bare and relaxed. For this record DFT relaxed all but the 64 held atoms of the slab's 128 (Zn₆₄O₆₄), in a periodic cell of 12.90 by 10.39 Å at 90° (1.34 nm²) that is 27.5 Å high. The cell's sides and the held atoms' places were set beforehand, with our DFT code, another plane-wave PAW code.", "dft": "Plane-wave PAW DFT in VASP 6.6.1, with a cutoff of 500 eV, the Γ point alone, Gaussian smearing of 0.01 eV and a dipole correction. Each gas is one molecule in a box, at the same cutoff. The PAW datasets are VASP's F_GW_new, O_GW_new, S_h and Zn_GW, whose projectors are applied in real space on slabs. Structures were converged on r²SCAN+rVV10's own forces, to 0.03 eV/Å unless a doubt says otherwise, by our optimiser, in which a learned potential only chooses the next point. Each energy is then a single point from a fresh start, with its total moment held at a whole number. Where a closed shell on a slab had orbitals that polarise easily, or a narrow gap, a start with opposed moments was tried too, and a triplet if that won, if the gap was narrow or, in r²SCAN+rVV10, if one atom had filled and empty levels close together. A molecule with a small gap was tried at other total moments. Other methods began from r²SCAN+rVV10's moments, and on a slab kept an open shell's total. The lowest state is given, and that search can miss a lower one. The values in HSE06-D3(BJ), rev-vdW-DF2 and RPBE are such single points on r²SCAN+rVV10's structures, and not those methods' own minima or saddles. RPBE has no dispersion term, so can put a state that dispersion binds, as it does a large adsorbed molecule, far too high. Short launches in RPBE start each run, seed its spins, and print the charges of r²SCAN+rVV10's orbitals, which they then hold still. Their energies and forces, of which VASP can warn, aren't used. HSE06's exact exchange is on VASP's coarser grid (PRECFOCK = Fast), which by an estimate puts about 1% of such cases off by 0.02 to 0.05 eV, or over 10% of a small value.", "search": "Paths were searched with the potential PET-MAD (PET-MAD-S 1.6, learned from r²SCAN without spin), with D3(BJ) added. From 3 choices of reacting atoms it relaxed 336 poses with the bonds half made, tried to climb from 52 of them to saddles, and drove the bonds from 30 other starts, and found 28 paths, repeats included. A path, or another reaction altogether, may exist. Beside those counts, a second search from 40 new starts, with another learned potential, offered DFT no further path.", "zero_point_terms": "They are harmonic, from the vibrations of 13 atoms at and around the reacting bonds, with all the others held. DFT's are from central differences of 0.03 Å, which soften the turning of an X–H, so that a free H₂'s or HF's reads up to about 200i cm⁻¹. "}, "known_errors": ["This sort of step hasn't been checked against measurements. Where 17 saddles from the same search were set against experiments, mostly for small molecules on silicon and metals, r²SCAN+rVV10's energy from the gas was off by 0.38 eV on average (70% of their mean size), and too low in 16. These checks, and any counts of repeated searches, are from calculations in our DFT code, another code. The quickest 26 of 28 steps that were searched afresh in both codes had the same sort of outcome, though in one a search found only a part of the path. Their r²SCAN+rVV10 barriers and other energies differed by a mean 0.018 eV (under 2%), and by at most 0.05 eV but for two reaction energies (0.13 and 0.28 eV), whose searches probably found different products. The other 2 weren't compared.", "In a random 44 steps with a whole barrier, a harder search from another seed moved that by a mean 0.04 eV (3%), and lowered no highest saddle by over 0.05 eV, but in two it found only a barrier 0.3 or 0.5 eV (5 or 48%) higher. Of eight with a partial or stray path, it lowered one by 1.05 eV (75% of those barriers' mean). Of 11 with no barrier, it gave a saddle in one. ", "Energies are electronic ones, extrapolated to no smearing, with no zero-point, thermal or entropy terms and no spin–orbit coupling. They hold for this slab and coverage, and the slab's size wasn't varied for this case."], "reacting_bonds": {"mechanism_searched": "One S–F bond parts. The halves were drawn towards open atoms of the surface, but are free to end anywhere, or to part further.", "where_the_product's_search_began": "with F drawn to Zn and S to O", "bonds_to_break": ["F130–S129"], "pairs_that_the_search_drew_together": ["Zn113–F130", "O121–S129"]}, "outcome": "No path for this step was found, so the barrier is unknown. The search ended thus: “The search hadn't ended after 26 DFT calculations.” The product is the lowest that a separate search with the potential found, relaxed by DFT.", "values": [{"quantity": "barrier", "definition": "No path was found.", "eV": null}, {"quantity": "adsorption energy", "definition": "The energy of the adsorbed complex less that of the reactants apart. It's negative where the gas binds, before it reacts. Only places near the reacting sites were searched.", "eV": {"r²SCAN+rVV10": -0.39, "HSE06-D3(BJ)": -0.3, "rev-vdW-DF2": -0.23, "RPBE": 0.25}, "agreement": "The slab's 3 methods with dispersion agree on the sign, and span 0.16 eV, or 41% of r²SCAN+rVV10's value. RPBE, without dispersion, has the opposite sign to r²SCAN+rVV10.", "zero_point_term_to_add_eV": {"r²SCAN+rVV10": 0.01}}, {"quantity": "reaction energy", "definition": "The energy of the surface after the step less that of the reactants apart. It's negative where the step releases energy.", "eV": {"r²SCAN+rVV10": -1.62, "HSE06-D3(BJ)": -1.48, "rev-vdW-DF2": -1.31, "RPBE": -0.57}, "agreement": "The slab's 3 methods with dispersion agree on the sign, and span 0.31 eV, or 19% of r²SCAN+rVV10's value. RPBE, without dispersion, has the same sign as r²SCAN+rVV10.", "zero_point_term_to_add_eV": {"r²SCAN+rVV10": -0.02}}], "states": {"about": "All of these are r²SCAN+rVV10's, unless a key names another method. An atom's number is its place in the cell, and a bonded neighbour is any atom within about 1.3 times the sum of the covalent radii, which at a saddle can be a mere contact. Energies count from the surface before the step, with any arriving gas far away. A slab's gap and edges are those of the whole thin slab at its k-points, surface states and underside included, so they aren't the material's own. Where a molecule has no bound empty level, its LUMO is a state of its box. The dipole is the whole cell's, and is positive where its positive end is on top. Bader's charges are from VASP's smooth valence density, in basins that critic2 found, and in tests lay up to 0.23 e from those of our DFT code (about 6% of Si's, and 10% of H's). ", "in_order": [{"state": "the surface before the step", "is": "a minimum", "bonded_neighbours_Å": {"Zn113": "O121 1.84, O107 1.91, O105 1.91", "O121": "Zn113 1.84, Zn97 1.91, Zn99 1.91"}, "bader_charges_e": {"Zn113": 1.22, "O121": -1.22}, "gap_eV": {"r²SCAN+rVV10": 1.23, "HSE06-D3(BJ)": 2.51}, "band_edges_from_the_vacuum_eV": {"r²SCAN+rVV10": {"highest_filled": -5.91, "lowest_empty": -4.68}, "HSE06-D3(BJ)": {"highest_filled": -6.72, "lowest_empty": -4.22}}, "dipole_e_Å": -0.02}, {"state": "the arriving gas", "is": "a molecule of SF₆", "lengths_Å": {"F130–S129": 1.57}, "bonded_neighbours_Å": {"S129": "F132 1.57, F133 1.57, F134 1.57, F135 1.57, F131 1.57, F130 1.57", "F130": "S129 1.57"}, "bader_charges_e": {"S129": 3.95, "F130": -0.66}, "homo_lumo_gap_eV": {"r²SCAN+rVV10": 8.13, "HSE06-D3(BJ)": 9.95}}, {"state": "the adsorbed complex", "is": "a minimum off the path, the lowest that was found with the gas whole, which may lie at another site", "energy_eV": -0.39, "lengths_Å": {"F130–S129": 1.6, "F130–Zn113": 2.43, "F133–Zn113": 3.06}, "bonded_neighbours_Å": {"Zn113": "O121 1.85, O105 1.92, O107 1.92", "S129": "F132 1.57, F135 1.57, F134 1.57, F131 1.57, F133 1.58, F130 1.60", "F130": "S129 1.60", "F133": "S129 1.58"}, "bader_charges_e": {"Zn113": 1.25, "S129": 3.94, "F130": -0.67, "F133": -0.67, "sum over the atoms from the gas": -0.02}, "gap_eV": {"r²SCAN+rVV10": 1.23, "HSE06-D3(BJ)": 2.51}, "dipole_e_Å": 0.16}, {"state": "the surface after the step", "is": "a minimum", "energy_eV": -1.62, "lengths_Å": {"F130–S129": 3.59, "Zn113–F130": 1.91, "O121–S129": 1.55}, "bonded_neighbours_Å": {"Zn113": "F130 1.91, O107 1.95, O105 1.98, O122 2.15", "O121": "S129 1.55, Zn99 2.08, Zn97 2.12", "S129": "O121 1.55, F132 1.57, F131 1.59, F135 1.60, F133 1.61, F134 1.70", "F130": "Zn113 1.91, Zn119 2.06"}, "bader_charges_e": {"Zn113": 1.34, "O121": -1.27, "S129": 3.75, "F130": -0.74, "sum over the atoms from the gas": -0.28}, "gap_eV": {"r²SCAN+rVV10": 1.25, "HSE06-D3(BJ)": 2.54}, "band_edges_from_the_vacuum_eV": {"r²SCAN+rVV10": {"highest_filled": -6.33, "lowest_empty": -5.08}, "HSE06-D3(BJ)": {"highest_filled": -7.17, "lowest_empty": -4.63}}, "dipole_e_Å": -0.32, "other_bonds_since_the_reactants": "Zn113–O122, Zn114–F134 and Zn119–F130 formed, and Zn113–O121 parted"}]}, "structures": {"about": "Positions in Å of the reacting groups and the atoms that hold them, with the vacuum along +z. The minima and saddles are r²SCAN+rVV10's. The slab is periodic in its plane, so two bonded atoms may be printed a cell apart.", "the surface before the step": "Zn97 0.02 5.17 14.51; Zn99 3.24 5.17 14.51; O105 0.02 1.94 14.36; O107 3.25 1.94 14.36; Zn113 1.64 2.76 14.99; Zn114 1.63 7.95 14.99; Zn119 -1.59 2.76 14.99; O121 1.63 4.57 15.34; O122 1.63 -0.63 15.34", "the surface after the step": "Zn97 -0.08 5.22 14.45; Zn99 3.33 5.27 14.45; O105 -0.01 1.86 14.17; O107 3.13 1.96 14.52; Zn113 1.46 1.72 15.49; Zn114 1.58 -2.31 15.13; Zn119 -1.37 2.64 15.34; O121 1.65 5.00 15.64; O122 1.59 -0.42 15.25; S129 1.74 5.31 17.16; F130 0.07 2.16 16.73; F131 2.32 3.88 17.53; F132 0.26 4.86 17.43; F133 3.22 5.91 17.04; F134 1.17 6.90 16.94; F135 1.82 5.70 18.70"}, "run_times": ["search for the step's paths with the learned potential PET-MAD and D3(BJ), 2 runs (135 atoms): 3,583 to 4,530 s each on 16 vCPUs (AMD EPYC, Intel Xeon).", "starts for a second search with the learned potential PET-MAD and D3(BJ), 2 runs (135 atoms): 404 to 431 s each on 8 vCPUs (AMD EPYC, Intel Xeon).", "searches for saddles and their ends with a learned potential, and not DFT, 2 runs (135 atoms): 123 to 257 s each on one shared H100.", "r²SCAN+rVV10 relaxation in VASP, with the learned potential PET-MAD choosing the steps, 7 runs (128 to 135 atoms): 1,074 to 4,551 s each on 32 vCPUs (AMD EPYC, Intel Xeon).", "r²SCAN+rVV10 single point in VASP, after a rough start in RPBE, 7 runs (128 to 135 atoms): 822 to 1,271 s each on 32 vCPUs (AMD EPYC, Intel Xeon).", "r²SCAN+rVV10 relaxation of a molecule in VASP, with the learned potential PET-MAD choosing the steps (7 atoms): 392 s on 8 vCPUs (AMD EPYC).", "r²SCAN+rVV10 single point of a molecule in VASP, after a rough start in RPBE (7 atoms): 112 s on 8 vCPUs (AMD EPYC).", "r²SCAN+rVV10 search for saddles and their ends in VASP, with the learned potential PET-MAD choosing the steps, 2 runs (135 atoms): 86,931 to 88,031 s each on 32 vCPUs (Intel Xeon).", "search for the lowest product with the learned potential PET-MAD and D3(BJ) (135 atoms): 547 s on 16 vCPUs (AMD EPYC).", "rev-vdW-DF2 single point of a molecule in VASP, after a rough start in RPBE (7 atoms): 43 s on 8 vCPUs (AMD EPYC).", "RPBE single point of a molecule in VASP, after a rough start in RPBE (7 atoms): 21 s on 8 vCPUs (AMD EPYC).", "HSE06-D3(BJ) single point of a molecule in VASP, after a rough start in RPBE (7 atoms): 34 s on 8 vCPUs (Intel Xeon).", "rev-vdW-DF2 single point in VASP, after a rough start in RPBE, 4 runs (128 to 135 atoms): 700 to 1,026 s each on 16 vCPUs (AMD EPYC, Intel Xeon).", "RPBE single point in VASP, after a rough start in RPBE, 4 runs (128 to 135 atoms): 574 to 897 s each on 16 vCPUs (AMD EPYC, Intel Xeon).", "HSE06-D3(BJ) single point in VASP, after a rough start in RPBE, 4 runs (128 to 135 atoms): 1,661 to 2,137 s each on 32 vCPUs (AMD EPYC).", "r²SCAN+rVV10 force constants by finite differences in VASP, 4 runs (128 to 135 atoms): 13,563 to 19,422 s each on 32 vCPUs (AMD EPYC, Intel Xeon).", "r²SCAN+rVV10 force constants by finite differences in VASP (7 atoms): 1,352 s on 8 vCPUs (Intel Xeon)."]}